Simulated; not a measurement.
{"formula": "La8Ge5Bi", "space_group": "I-4", "property": "electric field gradients and quadrupole couplings", "method": {"name": "r²SCAN", "program": "dft", "known_error": "In our tests on 74 crystals, 83 quadrupole couplings of various elements lay typically 10% from the measured ones, and within 25% four times in five, though small ones can be far off."}, "notes": ["The gradients are for atoms at rest. Vzz is the tensor's principal value of largest size. A coupling is the size of eQVzz/h, for the isotope's tabulated quadrupole moment Q (Stone, IAEA, INDC(NDS)-0833, 2021, and for Bi arXiv:2503.19488). A site's number counts its element's sites in the structure's order. The gradients are calculated with harder PAW data than usual, which can change the gradients at elements other than Bi by about a tenth.", "Spin–orbit coupling is left out, which can move the gradients at and beside Bi. In our tests it moved some heavy elements' by next to nothing, and Bi's in Bi₂Se₃ by over half.", "At La1, La2, Ge1 and Ge2, a coarser mesh of k-points may change the gradient by up to a quarter, or by 0.04 × 10²¹ V/m² where it is small."], "caution": "Some of these results are doubtful; see the notes after them.", "structure": {"cell": {"a": 9.5, "c": 9.442}, "sites": [["La", "8g", 0.0647, 0.3118, 0.9359], ["La", "8g", 0.0687, 0.1703, 0.3131], ["Ge", "2a", 0, 0, 0], ["Ge", "8g", 0.1268, 0.2497, 0.624], ["Bi", "2c", 0, 0.5, 0.25]], "relaxed_in": "r²SCAN", "starting_structure": "a calculated one from the Alexandria database"}, "values": {"sites": {"La1": {"Vzz_1e21_V_per_m2": -4.17, "asymmetry": 0.5, "isotope": "139La", "quadrupole_coupling_size_MHz": 20.8, "highest_NQR_line_MHz": 4.34}, "La2": {"Vzz_1e21_V_per_m2": -7.58, "asymmetry": 0.99, "isotope": "139La", "quadrupole_coupling_size_MHz": 37.8, "highest_NQR_line_MHz": 7.24}, "Ge1": {"Vzz_1e21_V_per_m2": 5.18, "asymmetry": 0.0, "isotope": "73Ge", "quadrupole_coupling_size_MHz": 24.5, "highest_NQR_line_MHz": 4.09}, "Ge2": {"Vzz_1e21_V_per_m2": 4.67, "asymmetry": 0.42, "isotope": "73Ge", "quadrupole_coupling_size_MHz": 22.1, "highest_NQR_line_MHz": 3.63}, "Bi": {"Vzz_1e21_V_per_m2": 13.3, "asymmetry": 0.0, "Vzz_axis": "along c", "isotope": "209Bi", "quadrupole_coupling_size_MHz": 136, "highest_NQR_line_MHz": 22.6}}}, "ground_state": {"method": "r²SCAN", "program": "dft", "energy_above_hull_meV_per_atom": 11, "magnetic_order": "none"}, "notes_on_the_results": {"notes": ["By Löwdin's projections, Bi's p orbital along the axis of Vzz holds 1.26 electrons, and the two across it 1.26 each on average. These counts move charge from anions to cations, so they compare only between sites with like neighbours, and to about 0.03 electron. In our tests an imbalance of under 0.2 electron followed the gradient poorly.", "Where the asymmetry is near 1, Vzz's sign and axis say little."]}, "run_times": {"this_property": ["r²SCAN single point with electric field gradients, 2 runs (14 atoms, 800 eV cutoff): 40 s (6×6×6 k-mesh) and 76 s (500 k-points) on 16 vCPUs (AMD EPYC).", "r²SCAN single point (14 atoms, 6×6×6 k-mesh): 27 s on 16 vCPUs (AMD EPYC).", "Together these used 38 vCPU-minutes."]}}